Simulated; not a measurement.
{"material": "amorphous Sb₂₃Te₇₇", "nominal_atomic_percent": {"Sb": 23.0, "Te": 77.0}, "how_its_cells_were_made": "A learned potential (a NEP) cooled 6 melts of about 101 atoms (starting temperature 1200 K) at 0.7 to 2.1 K/ps, under 0.3 GPa, and another, PET-MAD, annealed them. VASP, in r²SCAN+rVV10 without spin, then relaxed each glass's atoms and volume at 0 K. The melts were cooled under a load, which was chosen to bring six trial glasses near their measured densities. So fast a quench leaves more disorder than a real glass has, and the composition may really crystallise or unmix.", "remarks": ["Some of these results are doubtful; see the notes after them."], "cell": "Number 4 of 5. One cell's values scatter about the glass's.", "atoms_in_the_cell": {"Sb": 24, "Te": 79}, "structure": {"method": "A learned potential's quench, last relaxed in r²SCAN+rVV10 by our DFT code.", "cubic_cell_side_angstrom": 15.401, "positions_angstrom": {"Sb": [[5.03, 13.21, 8.47], [15.22, 7.76, 6.43], [0.85, 3.31, 7.87], [14.89, 13.37, 13.62], [4.54, 3.51, 14.58], [3.22, 11.76, 12.06], [11.51, 7.56, 15.03], [9.4, 11.08, 1.66], [0.34, 6.36, 10.62], [3.7, 9.55, 4.83], [4.69, 14.92, 15.4], [2.03, 0.06, 5.34], [0.17, 9.33, 13.65], [4.24, 4.02, 9.98], [3.87, 7.53, 13.15], [7.6, 5.93, 12.68], [14.62, 12.52, 9.68], [9.16, 4.74, 1.14], [0.42, 5.39, 14.86], [8.12, 13.76, 4.66], [9.01, 9.06, 5.89], [7.83, 0.74, 13.27], [11.94, 15.07, 4.94], [9.36, 2.06, 6.46]], "Te": [[2.46, 4.99, 12.65], [4.9, 13.53, 3.01], [9.51, 14.57, 6.98], [3.38, 1.07, 13.35], [10.37, 11.74, 11.04], [6.56, 7.28, 3.96], [6.12, 11.88, 5.56], [7.38, 4.52, 3.88], [12.17, 14.75, 12.36], [14.15, 3.89, 10.06], [2.24, 3.87, 1.39], [2.62, 6.76, 4.7], [12.18, 1.98, 6.56], [6.41, 10.22, 10.89], [4.08, 5.73, 2.54], [14.24, 8.25, 9.0], [5.62, 7.02, 10.81], [14.78, 8.28, 2.69], [2.51, 14.87, 1.75], [2.46, 2.84, 5.25], [13.96, 13.5, 6.24], [0.84, 11.09, 2.57], [8.07, 13.2, 13.78], [0.11, 4.15, 3.69], [13.89, 12.72, 2.23], [0.99, 14.06, 11.32], [8.53, 3.24, 9.65], [4.48, 11.0, 1.5], [13.93, 7.01, 12.86], [10.17, 11.57, 4.39], [13.16, 8.96, 4.91], [7.63, 12.85, 10.82], [11.27, 9.02, 7.7], [10.33, 8.66, 10.84], [5.42, 10.5, 13.48], [13.7, 11.17, 11.97], [4.91, 14.32, 11.09], [12.56, 2.02, 13.22], [4.28, 0.36, 7.16], [6.36, 3.34, 12.28], [8.5, 13.76, 1.26], [11.4, 14.42, 0.76], [6.11, 1.74, 0.93], [13.66, 5.67, 1.91], [11.21, 3.62, 2.94], [6.15, 6.19, 15.09], [9.41, 8.81, 13.5], [2.4, 5.69, 8.31], [7.76, 10.84, 7.61], [9.19, 1.71, 3.58], [0.27, 15.29, 7.57], [9.8, 7.46, 1.93], [13.12, 10.21, 0.65], [11.51, 11.7, 8.47], [2.51, 1.67, 9.65], [0.77, 0.69, 14.9], [10.71, 5.75, 10.69], [1.58, 11.4, 5.24], [5.88, 0.47, 4.75], [14.16, 5.1, 6.09], [9.81, 1.84, 14.89], [9.25, 0.79, 10.74], [6.92, 9.66, 1.6], [13.67, 1.2, 0.88], [2.61, 11.73, 8.36], [6.22, 3.15, 8.06], [11.6, 5.43, 8.09], [3.91, 9.31, 7.67], [2.0, 8.98, 11.37], [14.49, 0.05, 3.36], [12.76, 14.73, 9.62], [5.34, 6.56, 6.43], [11.54, 12.01, 14.61], [1.85, 11.9, 14.54], [1.79, 7.78, 0.17], [15.21, 2.48, 12.26], [10.81, 4.9, 14.23], [8.04, 6.61, 7.53], [9.61, 5.18, 5.53]]}}, "density": {"method": "The volume that VASP's r²SCAN+rVV10 gave after the learned potential's quench.", "known_error": "It was about 4% under the measured density in 32 chalcogenide glasses and films.", "g_per_cm3": 5.91}, "thermal_conductivity": {"method": "Calculated by the harmonic theory of Allen and Feldman, in r²SCAN+rVV10 without spin, by our plane-wave PAW DFT code. That relaxed the cell's atoms again at its volume, to 0.003 eV/Å, and found its force constants by perturbation theory, at 300 eV and Γ. They were interpolated to 4×4×4 wavevectors. The long-ranged forces of the Born charges are left out in this cell, where the filled and empty levels at that k-point, which may be a defect's, lie within 0.5 eV, and the levels there are smeared by 0.05 eV. A mode's diffusivity sums its couplings to the others by the heat flux, and we gave that sum's delta function a Gaussian's standard deviation of 0.25 meV, which is four spacings of the lower half of the modes. The modes have Bose–Einstein statistics, and the structure is frozen at every temperature. Anharmonicity, the long free paths of sound waves, any electrons' heat and a film's interfaces are left out.", "known_error": "It usually reads low, and it failed its check on changes. For about 35 chalcogenide glasses and films at room temperature, it gave a median of about 0.75 of the measured value, and 0.6 to 1.15 for eight in ten. Most bulk selenides read about 0.7, as did Ge₂Sb₂Te₅, the best-measured film, while one laboratory's films and two Te-rich glasses mostly read high. It followed the changes among bulk Ge–Ga–Se glasses, but among like tellurides it did worse than assuming none. Other temperatures are unchecked, and many such glasses soften or crystallise below 600 K.", "cautions": ["Some of these results are doubtful; see the notes after them."], "at_300_k_w_per_m_k": 0.165, "along_x_y_and_z_at_300_k_w_per_m_k": [0.156, 0.173, 0.165], "by_temperature_w_per_m_k": {"100 K": 0.154, "150 K": 0.16, "200 K": 0.163, "250 K": 0.164, "300 K": 0.165, "400 K": 0.165, "500 K": 0.165, "600 K": 0.166}, "notes_on_the_results": {"cautions": ["In this cell, some interpolated modes away from Γ are imaginary, and are left out."]}}, "notes_on_the_results": {"remarks": ["3 of the 6 melts showed Bragg peaks at first, and ended amorphous only when cooled again, faster.", "1 of the 6 melts ended with crystallites or stacked layers, and is left out."]}, "run_times": ["r²SCAN+rVV10 relaxation, perturbation theory and Allen–Feldman sums in our DFT code (103 atoms): 4,319 s on 16 vCPUs (AMD EPYC)."]}